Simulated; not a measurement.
{"formula": "Ba2Au2In3", "space_group": "C2/m", "property": "electric field gradients and quadrupole couplings", "method": {"name": "r²SCAN", "program": "dft", "known_error": "These runs use's own PAW data, which differ from the ground state's."}, "notes": ["The gradients are for atoms at rest. Vzz is the tensor's principal value of largest size. A coupling is the size of eQVzz/h, for the isotope's tabulated quadrupole moment Q (Stone, IAEA, INDC(NDS)-0833, 2021). A site's number counts its element's sites in the structure's order.", "Spin–orbit coupling is left out, which can move the gradients at and beside Au and In. In our tests it moved some heavy elements' by next to nothing, and Bi's in Bi₂Se₃ by over half.", "At Ba, In1 and In2, a coarser mesh of k-points may change the gradient by up to a quarter, or by 0.04 × 10²¹ V/m² where it is small."], "caution": "Some of these results are doubtful; see the notes after them.", "structure": {"cell": {"a": 12.214, "b": 4.59, "c": 8.323, "beta": 119.69}, "sites": [["Ba", "4i", 0.3672, 0, 0.2268], ["Au", "4i", 0.3525, 0, 0.7902], ["In", "2a", 0, 0, 0], ["In", "4i", 0.1403, 0, 0.4329]], "relaxed_in": "r²SCAN", "starting_structure": "a calculated one from the Alexandria database"}, "values": {"sites": {"Ba": {"Vzz_1e21_V_per_m2": -11.7, "asymmetry": 0.83, "isotope": "137Ba", "quadrupole_coupling_size_MHz": 66.7, "highest_NQR_line_MHz": 37.0}, "Au": {"Vzz_1e21_V_per_m2": 16.2, "asymmetry": 0.28, "Vzz_axis": "along a", "isotope": "197Au", "quadrupole_coupling_size_MHz": 215, "highest_NQR_line_MHz": 109}, "In1": {"Vzz_1e21_V_per_m2": 5.53, "asymmetry": 0.42, "isotope": "115In", "quadrupole_coupling_size_MHz": 103, "highest_NQR_line_MHz": 17.0}, "In2": {"Vzz_1e21_V_per_m2": 4.59, "asymmetry": 0.57, "isotope": "115In", "quadrupole_coupling_size_MHz": 85.8, "highest_NQR_line_MHz": 13.9}}}, "ground_state": {"method": "r²SCAN", "program": "dft", "energy_above_hull_meV_per_atom": 90, "magnetic_order": "none"}, "notes_on_the_results": {"notes": ["By Löwdin's projections in the DFT code, Au's d orbitals hold 9.65 electrons, and dxy + dx²−y² − (dxz + dyz)/2 − dz² is −0.04, with z along the axis of Vzz. These counts move charge from anions to cations, so they compare only between sites with like neighbours, and to about 0.03 electron. A positive imbalance makes Vzz more positive, but uneven p orbitals, which aren't counted, often outweigh it.", "The gradient at Au is less sure than the known error says. Those of linear gold(I) were 11 to 38% too small, and those of square-planar gold(III) up to 1.9 mm/s off, most of all where the measured one is near zero.", "Where the asymmetry is near 1, Vzz's sign and axis say little."]}, "run_times": {"this_property": ["r²SCAN single point with electric field gradients (7 atoms, 1,920 k-points): 42 s on 16 vCPUs (Intel Xeon).", "r²SCAN single point with electric field gradients on a coarser k-mesh as a check (7 atoms, 980 k-points): 47 s on 4 vCPUs (Intel Xeon).", "r²SCAN single point (7 atoms, 450 k-points): 13 s on 16 vCPUs (AMD EPYC).", "Together these used 18 vCPU-minutes."]}}